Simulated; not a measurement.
{"formula": "ZrFeSi", "space_group": "Pnma", "property": "magnetic ordering temperature, exchange couplings and magnons", "method": {"name": "r²SCAN linear response, with a classical Monte Carlo", "program": "The DFT code and UppASD 6.0.2"}, "notes": ["These values belong to the calculated collinear order, which may well not be the real one, and another order would have others.", "The spins are turned slightly, with all the electrons free to relax, and the energy is mapped on E = −Σ J e·e over pairs of unit vectors, so a positive J favours parallel spins.", "The Curie–Weiss temperature is much rougher than an ordering temperature, and can have the wrong sign where couplings compete.", "A coupling's neighbours are the number of such pairs that an atom of its first site has, on average.", "The remaining notes are on the crystal's structure and ground state.", "r²SCAN can give a metal moments that are too large, or that the real one lacks, and can choose the wrong order."], "values": {"curie_temperature_K": 601, "mean_field_temperature_K": 826, "curie_weiss_temperature_K": 826, "model_keeps_the_order": true, "magnon_bandwidth_meV": 319, "spin_wave_stiffness_meV_Å2": 593, "exchange_stiffness_pJ_per_m": 10, "mean_spins_with_what_they_induce_μB": {"Fe": 2.02}, "chief_couplings": [{"pair": "Fe–Fe", "distance_Å": 2.67, "neighbours": 2, "J_meV": 49.7}, {"pair": "Fe–Fe", "distance_Å": 3.66, "neighbours": 2, "J_meV": 22.8}, {"pair": "Fe–Fe", "distance_Å": 4.4, "neighbours": 2, "J_meV": -5.1}, {"pair": "Fe–Fe", "distance_Å": 4.53, "neighbours": 4, "J_meV": 9.3}, {"pair": "Fe–Fe", "distance_Å": 5.29, "neighbours": 2, "J_meV": 6.2}, {"pair": "Fe–Fe", "distance_Å": 5.73, "neighbours": 4, "J_meV": 1.8}, {"pair": "Fe–Fe", "distance_Å": 5.82, "neighbours": 2, "J_meV": 2.9}]}, "structure": {"cell": {"a": 6.601, "b": 3.657, "c": 7.658}, "sites": [["Zr", "4c", -0.0326, 0.25, 0.1772], ["Fe", "4c", 0.3699, 0.25, 0.9405], ["Si", "4c", 0.2348, 0.25, 0.6248]], "relaxed_in": "r²SCAN", "starting_structure": "a calculated one from the Materials Project"}, "ground_state": {"method": "r²SCAN", "program": "dft", "energy_above_hull_meV_per_atom": 0, "magnetic_order": "ferromagnetic"}, "notes_on_the_results": {"notes": ["In this calculation it is a metal. The moment on Zr (0.20 μB) counts as induced, and not as a spin. Induced moments are by Hirshfeld's partitioning.", "All of one atom's couplings add up to: Fe +214 meV. The model fades them out between 12 and 24 Å, and each sum is of the faded ones, though the chief couplings are given whole.", "In the model this order is stable against every small turn, so no spiral, canting or other order lies lower.", "The magnons are from linear spin-wave theory without anisotropy. Their stiffness is the geometric mean of three principal values that run from 420 to 860 meV Å². The higher magnons would be broadened by the electrons' spin flips.", "The response is on a k-mesh of 500 points, with a smearing of 0.1 eV.", "A metal's distant couplings converge slowly. In our test on 142 metals of up to 16 atoms, by the force theorem, a k-mesh 1.5 times as fine, with the couplings faded out by 36 Å, changed the mean-field temperature by a median 1%. It changed those stiffnesses and magnon speeds that we would give as values by a median 3%, and one in ten by over 14%, and it reversed the order's stability against small turns in 9 of the metals."]}, "run_times": {"this_property": ["r²SCAN single point (12 atoms, 84 k-points, spin-polarised, light settings): 16 s on 4 vCPUs (AMD EPYC).", "r²SCAN single point with exchange couplings (12 atoms, 500 k-points, spin-polarised): 10 min on 8 vCPUs (Intel Xeon).", "UppASD, classical Heisenberg Monte Carlo temperature scan with the model's ground state and spin waves (4 spins and 2,496 couplings per cell, supercells of some thousands of spins): 5.0 min on 4 vCPUs (AMD EPYC).", "Together these used 1.7 vCPU-hours."]}}